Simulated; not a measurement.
{"formula": "SrMg9Ir2", "space_group": "I4_1/amd", "property": "Mössbauer parameters", "of": {"nucleus": "193Ir"}, "method": {"name": "r²SCAN", "program": "dft", "known_error": "These runs use's own PAW data, which differ from the ground state's."}, "notes": ["Spin–orbit coupling is left out, which can move the gradients at and beside Ir. In our tests it moved some heavy elements' by next to nothing, and Bi's in Bi₂Se₃ by over half."], "values": {"sites": {"Ir": {"isomer_shift_mm_per_s": 0.7, "quadrupole_splitting_mm_per_s": -1.1, "Vzz_1e21_V_per_m2": -6.57, "asymmetry": 0.72, "Vzz_axis": "at 77° to its shortest bond (to Mg)"}}}, "structure": {"origin_choice": 2, "cell": {"a": 11.613, "c": 7.647}, "sites": [["Sr", "4a", 0, 0.75, 0.125], ["Mg", "4b", 0, 0.25, 0.375], ["Mg", "32i", 0.123, 0.0522, 0.2012], ["Ir", "8d", 0, 0, 0.5]], "relaxed_in": "r²SCAN", "starting_structure": "a calculated one from the Alexandria database"}, "ground_state": {"method": "r²SCAN", "program": "dft", "energy_above_hull_meV_per_atom": 32, "magnetic_order": "none"}, "notes_on_the_results": {"notes": ["The parameters are for atoms at rest. Velocities are for the γ ray of 73 keV. The splitting has the sign of eQVzz, for the ground level's tabulated quadrupole moment Q of +751 mb (Stone, IAEA, INDC(NDS)-0833, 2021).", "At Ir, a coarser mesh of k-points changes the quadrupole splitting by 0.06 mm/s.", "By Löwdin's projections in the DFT code, Ir's d orbitals hold 8.79 electrons, and dxy + dx²−y² − (dxz + dyz)/2 − dz² is 0.00, with z along the axis of Vzz. These counts move charge from anions to cations, so they compare only between sites with like neighbours, and to about 0.03 electron. A positive imbalance makes Vzz more positive, but uneven p orbitals, which aren't counted, often outweigh it.", "The isomer shift is against Ir metal, from the density at the nucleus by a straight line that is fitted to the measured shifts of 7 sites. So few sites make the known error itself unsure, and five of them are complex ions, which we calculated in salts of our own choice."]}, "run_times": {"this_property": ["r²SCAN single point with electric field gradients (24 atoms, 360 k-points): 73 s on 4 vCPUs (Intel Xeon).", "r²SCAN single point with electric field gradients on a coarser k-mesh as a check (24 atoms, 180 k-points): 55 s on 4 vCPUs (Intel Xeon).", "r²SCAN single point (24 atoms, 180 k-points): 18 s on 16 vCPUs (AMD EPYC).", "Together these used 13 vCPU-minutes."]}}